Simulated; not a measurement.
{"formula": "MnB", "space_group": "I4_1/amd", "property": "Bader charges", "method": {"name": "r²SCAN, with Bader's analysis of the density", "program": "our DFT code", "known_error": "In our tests on over 100 crystals, our DFT code's and VASP's mean charges of an element differed by 0.01 e in the median, and by about 0.3 e at most, in perchlorates, where our DFT code's match a calculation with all the electrons."}, "notes": ["A Bader charge is not an oxidation state: in a salt it's usually smaller, and in an alloy it also counts how the atoms share the space.", "Our own script averages the atoms' charges, and gives any maximum of the density on a bond between two like atoms of a non-metal or metalloid to those atoms.", "Electrons between the atoms, as in an electride, count as an atom's unless the density has a maximum there.", "The remaining notes are on the crystal's structure and ground state.", "r²SCAN can give a metal moments that are too large, or that the real one lacks, and can choose the wrong order."], "structure": {"origin_choice": 2, "cell": {"a": 2.962, "c": 15.304}, "sites": [["Mn", "8e", 0, 0.25, 0.0723], ["B", "8e", 0, 0.25, 0.2159]], "relaxed_in": "r²SCAN", "starting_structure": "a guess, made by putting other elements into another crystal's structure, and relaxing or resizing it with learned potentials"}, "values": {"mean_charges_e": {"Mn": 0.7, "B": -0.7}, "mean_basin_volumes_Å3": {"Mn": 8.9, "B": 7.9}}, "ground_state": {"method": "r²SCAN", "program": "our DFT code", "energy_above_hull_meV_per_atom": 12, "magnetic_order": "ferromagnetic"}, "notes_on_the_results": {"notes": ["The remaining notes are on the crystal's structure and ground state.", "The crystal lies 12 meV per atom above another structure of this formula, a measured one (COD 4003013) in space group Pnma."]}, "run_times": {"this_property": ["Our DFT code, r²SCAN single point with Bader charges (8 atoms, 1,600 k-points, spin-polarised): 52 s on 4 vCPUs (AMD EPYC)."]}}